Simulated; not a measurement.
{"step": "Si(CH3)2(OC(CH3)(CHC(CH3)(O)))* → acac* + Si(CH3)2*", "abbreviations": {"acac": "acetylacetonate, C5H7O2"}, "face": "Ni(111)", "about": "Part of a network of reactions for the thermal atomic layer deposition of Ni on itself. The slab was cut from the crystal at rev-vdW-DF2's lattice (a = 3.497 Å), and is 6.1 Å thick, with its lowest 50% of atoms held. It's a magnet in rev-vdW-DF2, with up to 0.7 μB on an atom, and the learned potentials that proposed its structures take no spin. In rev-vdW-DF2's tests of this slab with Cl, CO and an adatom, a finer k-mesh than the energies' moved an energy of adsorption by up to 0.01 eV (0.8%), a wider cell (where the site was the same) by 0.007 eV (0.4%), and more held layers by 0.01 eV (0.6%), where the percentages are of those energies' mean size. r²SCAN+rVV10 makes the clean slab a stronger magnet than rev-vdW-DF2 does (0.81 μB an atom against 0.65), and can stand apart on it: counted from CH₄ and H₂, it puts a C atom 0.48 eV higher, against at most 0.13 on the pure metals without spin.", "method": "Plane-wave PAW DFT in our DFT code. rev-vdW-DF2 made the structures and vibrations, from starts that learned potentials proposed, and r²SCAN+rVV10, optB88-vdW and RPBE are single points on those structures. optB88-vdW is close kin to rev-vdW-DF2, so their agreement shows little, and RPBE has no dispersion, so it binds large fragments too weakly. A star marks what is adsorbed. Each fragment is alone in its cell on a clean face, where a film that grows is crowded and rough. Energies are electronic, with no zero-point energy unless they say so. The slab is Ni100, with its lowest 50 atoms held, in a cell of 1.32 nm² by 22.5 Å, with a dipole correction. Its k-mesh is 2×2 shifted for structures and 2×2 shifted for energies, which are extrapolated from a Gaussian smearing of 0.2 eV. Each energy had a search for lower electronic states. rev-vdW-DF2's also tested for a magnet, and the other methods have spin only where it found one. Wavenumbers are with the slab held still, so by the reduced mass the stretch of a bond to one of its atoms is too low, by up to about half where that atom is much the lighter. Reactants and products are each at their lowest found, and apart, from runs that aren't among those timed here. Atoms count as bonded within 1.22 times the sum of their covalent radii plus 0.1 Å, and hollows of different stacking aren't told apart.", "search": "The learned potential PET-MAD began 18 scans and 40 guesses with the bonds half made, and refined the lowest, which it also tried at 24 other places. Another learned potential climbed from 32 copies of the lowest tops. DFT tried 4 of the lowest paths, and a lower one may exist. Moves between sites and conformers are taken to be faster than the step. One calculator jumped between all these structures, which is the likely cause of any warning on its trajectory's energy.", "known_errors": ["Against 15 barriers of small molecules on Ru, Rh, Ir and NiAl, derived from measurements (three are those of functionals that match molecular beams, one of them RPBE), the mean absolute error was 0.41 eV (46% of the mean size) in rev-vdW-DF2, 0.50 (55%) in r²SCAN+rVV10, 0.35 (39%) in optB88-vdW and 0.16 (18%) in RPBE. On average rev-vdW-DF2 put the 7 from the gas 0.56 eV (77%) too low, the 5 splittings on the surface 0.29 eV (31%) too low and the 3 recombinations 0.28 eV (22%) too high. In rev-vdW-DF2, 29 differences between them of over 0.2 eV (0.87 on average) were 58% off, and 86% had the right sign. So rev-vdW-DF2 missed our pass mark (0.2 eV and 25%, with differences under 50% off and 85% right in sign). RPBE met it. Trends between faces are barely tested. No measured case had a halogen, a precursor or a large ligand, or was on Mo or a silicide.", "A random 162 steps were searched again on PET-MAD alone, about three times as hard and from another seed. In rev-vdW-DF2 its top was over 0.1 eV lower (about 14% of a typical barrier) in 24, and that much higher in 11. Only 10 of the lower ones were converged saddles that lead to the products, and those were at most 0.5 eV lower.", "As a test of the program alone, VASP made r²SCAN+rVV10 single points on the same structures for 1099 steps of smaller fragments without spin. Its barriers differed from our DFT code's by a mean 0.004 eV (0.6% of their mean size), and by at most 0.03."], "outcome": "The top is a saddle that was converged on DFT's forces, with a negative curvature along its mode. DFT relaxations from its two sides gave the structures before and after it. Those could stop at 0.05 eV/Å, so either may be a shelf and no true minimum.", "top_above_the_reactants_eV": {"rev-vdW-DF2": 0.56, "r²SCAN+rVV10": 0.55, "optB88-vdW": 0.61, "RPBE": 0.62, "range": "0.07 eV, 12% of their mean size (0.06 eV without RPBE)"}, "reaction_energy_eV": {"rev-vdW-DF2": 0.3, "r²SCAN+rVV10": 0.17, "optB88-vdW": 0.34, "RPBE": 0.15, "range": "0.19 eV, 79% of their mean size (0.17 eV without RPBE)", "signs": "agree"}, "rates": {"about": "By transition-state theory, at kT/h over the highest in free energy of the top and the two sides, with no tunnelling, diffusion or count of equivalent paths. Where two fragments meet, a constant is per site, and is to be multiplied by both coverages. The adsorbate's atoms vibrate harmonically on a rigid slab, with imaginary modes and those under 50 cm⁻¹ raised to that, which understates the entropy of what is loosely bound.", "°C": [200, 300, 400], "forward": {"rev-vdW-DF2_zero_point_change_to_the_top_eV": -0.05, "rev-vdW-DF2_prefactor_over_the_top_at_300_°C_per_s": "8.3e+12", "log10_rate_constant_per_s": {"rev-vdW-DF2": [7.3, 8.4, 9.1], "r²SCAN+rVV10": [7.5, 8.5, 9.2], "optB88-vdW": [6.9, 8.0, 8.8], "RPBE": [6.8, 7.9, 8.7], "range": [0.7, 0.6, 0.5], "range_without_RPBE": [0.6, 0.5, 0.4]}}, "backward": {"rev-vdW-DF2_zero_point_change_to_the_top_eV": -0.03, "rev-vdW-DF2_prefactor_over_the_top_at_300_°C_per_s": "2.1e+12", "log10_rate_constant_per_s": {"rev-vdW-DF2": [9.8, 10.3, 10.6], "r²SCAN+rVV10": [8.5, 9.2, 9.7], "optB88-vdW": [9.8, 10.2, 10.6], "RPBE": [7.6, 8.4, 9.0], "range": [2.2, 1.9, 1.6], "range_without_RPBE": [1.3, 1.1, 0.9]}}}, "in_rev-vdW-DF2": {"apart": {"Si(CH3)2(OC(CH3)(CHC(CH3)(O)))*": "C to 1 Ni (×2); O to 2 Ni; C to 2 Ni; Si to 1 Ni", "acac*": "C to 1 Ni (×2); O to 2 Ni (×2); C to 2 Ni", "Si(CH3)2*": "Si to 3 Ni"}, "along_the_path": {"before": {"eV_against_the_top_on_the_structures_mesh": -0.57, "parting_O14–Si15_Å": 1.73, "bonded": "C to 1 Ni (×2); O to 2 Ni; C to 2 Ni; Si to 1 Ni"}, "top": {"eV_against_the_top_on_the_structures_mesh": 0.0, "parting_O14–Si15_Å": 2.49, "bonded": "C to 1 Ni (×3); O to 2 Ni; O to 1 Ni; Si to 3 Ni"}, "after": {"eV_against_the_top_on_the_structures_mesh": -0.04, "parting_O14–Si15_Å": 3.1, "bonded": "C to 1 Ni (×2); O to 2 Ni; C to 2 Ni; O to 1 Ni; Si to 3 Ni"}}, "at_the_top": {"bonds_to_the_slab_Å": {"C5–Ni(s)": [2.0], "O6–Ni(s)": [1.99, 2.09], "C7–Ni(s)": [2.08], "C9–Ni(s)": [2.06], "O14–Ni(s)": [2.08], "Si15–Ni(s)": [2.27, 2.38, 2.46]}, "own_bonds_Å": {"C1–C5": 1.51, "C5–O6": 1.35, "C5–C7": 1.47, "C7–C9": 1.48, "C9–C10": 1.51, "C9–O14": 1.34, "Si15–C16": 1.9, "Si15–C20": 1.9}, "bader_charge_e": -0.48, "bader_charges_e": {"C1": 0.01, "C5": 0.51, "O6": -1.03, "C7": -0.19, "C9": 0.57, "C10": 0.02, "O14": -1.07, "Si15": 1.77, "C16": -0.69, "C20": -0.69}, "work_function_eV": {"clean": 5.34, "with_it": 4.39}, "d_band_centre_of_the_bonded_atoms_when_clean_eV": -1.46, "moment_of_the_cell_μB": {"clean": 64.57, "with_it": 62.39}, "largest_move_of_a_slab_atom_Å": 0.12, "wavenumbers_cm-1": "90i 74 91 98 107 120 134 146 155 161 165 182 188 205 222 234 251 274 290 303 371 410 436 511 516 576 629 641 693 714 735 748 834 843 880 950 974 977 992 1091 1166 1203 1211 1215 1226 1289 1341 1342 1370 1384 1385 1402 1407 1411 1418 1425 2787 2903 2913 2917 2922 2973 2994 2997 2999 3001 3021 3034 3059", "structure_Å": "C1 0.00 0.00 2.86; H2 0.14 -0.46 3.85; H3 0.96 0.45 2.56; H4 -0.77 0.78 2.93; C5 -0.39 -1.10 1.90; O6 0.61 -1.97 1.64; C7 -1.78 -1.55 1.75; H8 -1.93 -2.63 1.99; C9 -2.95 -0.70 2.06; C10 -4.01 -1.25 2.97; H11 -4.99 -0.80 2.76; H12 -3.74 -1.01 4.02; H13 -4.10 -2.34 2.88; O14 -2.82 0.63 2.00; Si15 -4.60 2.37 1.90; C16 -5.87 1.76 3.17; H17 -6.60 1.05 2.76; H18 -6.43 2.65 3.51; H19 -5.36 1.32 4.04; C20 -3.39 3.36 2.97; H21 -3.90 4.29 3.28; H22 -3.16 2.76 3.87; H23 -2.46 3.64 2.47; Ni(s) -0.90 -0.92 -0.02; Ni(s) 0.38 -3.18 0.07; Ni(s) 1.62 -1.01 0.08; Ni(s) -3.39 -1.01 0.07; Ni(s) -2.15 1.19 0.11; Ni(s) -4.64 1.15 -0.02; Ni(s) -5.83 3.29 0.08; Ni(s) -3.36 3.32 -0.01"}}, "notes": ["Whatever has over nine atoms other than H is in a wider cell than the rest. Each energy is taken against its own cell's clean slab."], "run_times": ["a search for a fragment's poses with the learned potential PET-MAD (123 atoms): 1,151 s on 16 vCPUs (AMD EPYC).", "a search for a step's saddles with the learned potential PET-MAD (123 atoms): 3,040 s on 16 vCPUs (AMD EPYC).", "rev-vdW-DF2 search for a saddle and its ends in our DFT code, with the learned potential PET-MAD choosing the steps, 2 runs (123 atoms): 480 to 6,336 s each on 16 vCPUs (AMD EPYC, Intel Xeon).", "rev-vdW-DF2 relaxation of a slab in our DFT code (100 atoms): 535 s on 16 vCPUs (Intel Xeon).", "rev-vdW-DF2 single point on a slab in our DFT code, with a search for lower electronic states, 3 runs (100 to 123 atoms): 277 to 334 s each on 16 vCPUs (AMD EPYC, Intel Xeon).", "r²SCAN+rVV10 single point on a slab in our DFT code, with a search for lower electronic states, 2 runs (100 to 123 atoms): 543 to 1,316 s each on 16 vCPUs (AMD EPYC, Intel Xeon).", "optB88-vdW single point on a slab in our DFT code, with a search for lower electronic states, 2 runs (100 to 123 atoms): 272 to 358 s each on 16 vCPUs (AMD EPYC, Intel Xeon).", "RPBE single point on a slab in our DFT code, with a search for lower electronic states, 2 runs (100 to 123 atoms): 229 to 339 s each on 16 vCPUs (AMD EPYC).", "searches for saddles and their ends with a learned potential, and not DFT (123 atoms): 23 s on one shared H100.", "rev-vdW-DF2 force constants of an adsorbate by finite differences in our DFT code, 4 runs (123 atoms): 1,886 to 3,009 s each on 16 vCPUs (AMD EPYC, Intel Xeon)."]}